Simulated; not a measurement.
{"material": "amorphous SiO₂/largely crystalline HfO₂ with an oxide layer of 75% Y and 25% P", "family": "dipole layers between amorphous silica and largely crystalline hafnia", "design": {"dopant": "P", "codopant": "Y", "share": 75}, "added_cations_1e14_per_cm2": {"P": 1.81, "Y": 5.44}, "method": "Learned potentials made this structure. NEP89 quenched the two films, and PET-MAD relaxed them, and then, with every mass set to 25 u, melted the middle of the stack at 5000 K, held it at 3200 K for 4.5 ps, cooled it to 1400 K in 9 ps and then to 100 K, and relaxed it. r²SCAN at 500 eV (PAW, Γ point, dipole correction) then relaxed it for up to 12 steps, towards 0.12 eV/Å. Atoms tagged 0 stayed where the potentials put them, and those tagged 2 moved as one body. The undoped stacks' and crystalline oxides' values were calculated beforehand in the DFT code, with the same PAW files. A threshold shift is the vacuum step of a blank, which is the same stack with a layer of HfO₂, less this stack's. In trials with P alone, no chain of bonds joined the silica to the hafnia in 3 of 16 cells. The shift of such a cell is that of two separate faces with the oxide between them, and not of a bonded gate stack.", "check_against_measurements": "This method missed its check: for six elements, differences between mean shifts were 0.32 V off, where 0.25 was allowed and predicting no change gives 0.44. That supports a large change's direction, and not its size. The other quantities are unchecked. No measured shift was compared for P. Measured with Y alone, in other stacks: −0.14 V for 0.1 nm of its oxide, and −0.22 V for 0.7 nm (Zheng et al., IEEE Transactions on Electron Devices, 2022).", "limits": "There is no silicon channel, gate metal or fixed charge, and the layer was put at the interface by hand. The potentials have no explicit long-range electrostatics. PET-MAD's energies favour large dipoles more than r²SCAN's do, so it probably exaggerates differences between layers. The slab's free faces can set its gap. The melt's height is fixed by an assumed volume for each oxide, which the added thickness mostly repeats.", "note": "This is one small glass. Its step scatters from glass to glass by 0.6 to 1.2 V, depending on the layer, so only the mean of many is a prediction. A state's shares are as the DFT code divides it among the atoms, and another division would give other shares.", "zero_of_the_shifts": "The blank only adds HfO₂ to HfO₂, which should shift nothing, yet its vacuum step lies 0.26 ± 0.05 V from that of the stack with no layer, for an unknown cause. So the zero of these shifts is unsure by about that much, and those from the blank were mostly more negative than the measured ones.", "threshold_shift_of_all_cells_V": {"mean": -0.339, "standard_error": 0.076, "cells": 128, "mean_from_the_stack_with_no_layer": -0.074}, "r2SCAN": {"vacuum_step_hafnia_less_silica_eV": -0.506, "slab_gap_eV": 4.045, "highest_filled_state_shares": {"O": 0.94, "Si": 0.0, "Hf": 0.04, "Y": 0.01, "P": 0.0}, "lowest_empty_state_shares": {"O": 0.41, "Si": 0.0, "Hf": 0.58, "Y": 0.01, "P": 0.0}, "threshold_shift_V": -1.184, "largest_force_left_eV_per_angstrom": 1.236, "dopants": {"P": {"effective_coordination_number": 3.98, "oxygen_bond_angstrom": 1.535, "share_of_its_oxygens_on_Si": 0.0, "share_of_its_oxygens_on_Hf": 0.75}, "Y": {"effective_coordination_number": 5.62, "oxygen_bond_angstrom": 2.262, "share_of_its_oxygens_on_Si": 0.23, "share_of_its_oxygens_on_Hf": 0.8}}, "Si_O_Si_bridges": 43, "oxygens_on_one_Si": 10, "O_O_bonds": 0}, "structure_from_the_learned_potentials": {"cell_angstrom": [10.5, 10.5, 29.0], "elements": "O O O O O O O O O Si O O Si Si O Si Si Si O O O O O O O Si O O O O O Si O O O O O O O O O O Si Si Si O Si O O O Si O O O Si Si O O Si Si Si O Si O Si Si O O Si O Si Si O Hf O O O O O O O Hf Hf O O O Hf Hf O Hf O O O Hf Hf O Hf O O O Hf O O O O O O Hf O O O O Hf O O Hf O Hf Hf O O O O Hf O Hf O O O O O Hf O Hf Hf O Hf Hf O Hf O Hf O O Y O O Y O O P O Y O O Y O O Y O O O P O O Y", "tags": "1001000100101011101011011101100011011110001100100000001011101111101100002221211212211121211222111111121212112122211111221221121112222212212221221111111111111111111111", "positions_angstrom": [[2.076, 2.343, 10.131], [7.977, 2.748, 6.653], [0.426, 9.484, 7.235], [3.172, 9.449, 18.008], [2.584, 2.646, 5.525], [4.185, 0.449, 5.986], [9.515, 9.741, 5.048], [1.603, 5.677, 9.626], [2.039, 4.202, 7.552], [7.746, 1.691, 7.848], [2.206, 0.072, 15.331], [6.371, 1.012, 7.391], [3.103, 1.81, 8.957], [0.568, 9.525, 5.609], [5.355, 7.207, 12.345], [5.083, 4.376, 9.075], [1.632, 5.852, 11.213], [9.56, 9.828, 8.023], [6.227, 10.327, 10.139], [1.297, 8.131, 5.111], [8.538, 6.078, 9.96], [3.836, 0.493, 9.536], [8.597, 4.931, 5.411], [8.704, 8.238, 11.48], [7.505, 2.085, 9.398], [2.21, 2.768, 11.704], [0.085, 3.268, 6.023], [8.567, 5.877, 12.645], [4.02, 9.116, 12.779], [8.351, 9.051, 7.267], [9.152, 0.88, 7.853], [5.559, 10.349, 6.644], [3.791, 2.445, 12.061], [0.222, 6.519, 11.554], [2.138, 6.81, 7.287], [10.452, 9.986, 12.414], [9.814, 9.577, 9.616], [6.346, 2.102, 11.645], [1.866, 4.362, 11.866], [9.245, 4.48, 7.995], [2.243, 1.184, 7.678], [7.773, 6.522, 7.362], [9.103, 6.677, 11.371], [5.055, 8.153, 13.706], [9.147, 3.828, 6.487], [1.614, 5.299, 5.228], [5.228, 3.23, 11.891], [8.038, 7.598, 5.026], [1.598, 0.23, 5.276], [6.657, 4.666, 8.622], [1.607, 3.85, 6.033], [4.051, 5.562, 8.545], [10.165, 6.702, 6.391], [6.602, 9.758, 5.505], [7.101, 1.1, 10.629], [1.216, 6.734, 5.952], [1.569, 1.921, 12.929], [1.592, 3.885, 17.371], [4.891, 9.782, 9.403], [2.69, 1.112, 6.108], [4.054, 7.908, 11.615], [2.811, 6.872, 11.645], [9.408, 9.685, 11.224], [4.284, 8.474, 10.135], [2.833, 0.058, 16.859], [8.066, 5.465, 8.543], [4.312, 2.942, 8.681], [8.372, 0.455, 11.363], [8.619, 6.443, 5.99], [5.19, 9.317, 7.876], [2.451, 5.576, 8.3], [8.099, 9.102, 5.655], [5.441, 3.94, 22.157], [3.971, 7.44, 23.544], [2.676, 2.193, 23.919], [3.807, 1.994, 19.694], [5.118, 9.19, 23.97], [6.912, 5.633, 20.356], [5.768, 1.058, 14.312], [7.971, 3.941, 21.967], [9.598, 3.776, 17.93], [6.558, 5.69, 22.448], [1.307, 2.193, 22.444], [1.234, 2.319, 19.985], [6.753, 5.591, 14.782], [8.692, 6.488, 16.126], [1.308, 9.192, 22.442], [6.783, 7.274, 16.151], [10.369, 2.19, 23.971], [6.238, 10.414, 16.003], [10.237, 8.354, 17.228], [2.677, 9.195, 23.917], [2.675, 5.696, 23.918], [3.971, 0.44, 23.547], [0.115, 2.105, 18.063], [8.511, 3.344, 14.405], [5.338, 8.9, 18.847], [6.359, 8.749, 14.478], [0.343, 4.93, 15.417], [4.194, 4.326, 18.764], [5.676, 5.659, 18.733], [2.721, 7.442, 21.96], [1.817, 5.607, 20.339], [5.116, 5.689, 23.97], [4.274, 0.801, 16.505], [7.926, 5.693, 23.924], [6.738, 2.28, 20.282], [6.685, 2.773, 14.904], [0.191, 3.942, 22.158], [6.828, 9.169, 20.354], [0.192, 7.442, 22.157], [10.37, 9.192, 23.97], [9.222, 7.441, 23.55], [5.431, 8.795, 16.825], [7.147, 1.654, 16.457], [8.327, 3.951, 19.619], [6.936, 7.385, 18.279], [2.699, 0.289, 19.797], [3.97, 3.939, 23.548], [7.971, 0.442, 21.965], [1.394, 9.193, 20.291], [7.928, 2.193, 23.925], [7.973, 7.44, 21.966], [2.668, 3.777, 19.863], [1.78, 6.856, 18.029], [6.559, 2.192, 22.45], [6.213, 0.279, 18.397], [5.037, 3.262, 15.951], [4.108, 9.537, 20.266], [2.721, 0.442, 21.961], [5.443, 0.442, 22.158], [9.224, 0.44, 23.548], [0.192, 0.442, 22.154], [1.306, 5.693, 22.444], [2.465, 7.492, 19.671], [5.118, 2.19, 23.974], [6.559, 9.191, 22.447], [7.65, 0.551, 19.852], [5.445, 7.44, 22.157], [9.221, 3.941, 23.551], [7.927, 9.194, 23.923], [8.708, 5.277, 14.49], [2.719, 3.942, 21.963], [10.368, 5.692, 23.972], [4.487, 5.219, 15.002], [4.197, 7.293, 14.725], [9.146, 1.846, 19.437], [10.452, 5.957, 17.525], [8.885, 9.644, 18.808], [0.563, 2.408, 15.721], [1.275, 3.768, 15.844], [4.419, 7.115, 19.377], [0.376, 0.638, 14.181], [5.382, 3.755, 13.402], [9.93, 0.391, 16.886], [5.387, 2.418, 18.124], [5.125, 4.336, 10.72], [9.419, 5.709, 19.498], [3.684, 1.784, 14.469], [2.566, 3.794, 15.0], [1.929, 1.01, 17.844], [6.904, 4.054, 18.259], [9.323, 9.532, 17.312], [5.353, 6.027, 16.812], [8.057, 9.335, 16.4], [8.414, 7.525, 19.873]]}, "structure_after_r2SCAN": {"cell_angstrom": [10.5, 10.5, 29.0], "elements": "O O O O O O O O O Si O O Si Si O Si Si Si O O O O O O O Si O O O O O Si O O O O O O O O O O Si Si Si O Si O O O Si O O O Si Si O O Si Si Si O Si O Si Si O O Si O Si Si O Hf O O O O O O O Hf Hf O O O Hf Hf O Hf O O O Hf Hf O Hf O O O Hf O O O O O O Hf O O O O Hf O O Hf O Hf Hf O O O O Hf O Hf O O O O O Hf O Hf Hf O Hf Hf O Hf O Hf O O Y O O Y O O P O Y O O Y O O Y O O O P O O Y", "tags": "1001000100101011101011011101100011011110001100100000001011101111101100002221211212211121211222111111121212112122211111221221121112222212212221221111111111111111111111", "positions_angstrom": [[2.031, 2.433, 10.015], [7.977, 2.748, 6.653], [0.426, 9.484, 7.235], [2.98, 9.243, 17.697], [2.584, 2.646, 5.525], [4.185, 0.449, 5.986], [9.515, 9.741, 5.048], [1.61, 5.712, 9.628], [2.039, 4.202, 7.552], [7.746, 1.691, 7.848], [1.982, 0.01, 15.108], [6.371, 1.012, 7.391], [3.1, 1.879, 8.905], [0.568, 9.525, 5.609], [5.649, 7.402, 11.753], [5.081, 4.372, 9.037], [1.66, 5.84, 11.222], [9.56, 9.828, 8.023], [6.182, 10.235, 10.132], [1.297, 8.131, 5.111], [8.572, 6.03, 9.964], [3.886, 0.616, 9.507], [8.597, 4.931, 5.411], [8.696, 8.144, 11.493], [7.494, 2.034, 9.405], [2.145, 2.754, 11.613], [0.085, 3.268, 6.023], [8.512, 5.736, 12.636], [4.113, 8.885, 12.855], [8.351, 9.051, 7.267], [9.152, 0.88, 7.853], [5.559, 10.349, 6.644], [3.709, 2.331, 11.924], [0.23, 6.45, 11.61], [2.138, 6.81, 7.287], [10.402, 9.948, 12.361], [9.769, 9.52, 9.601], [6.279, 2.018, 11.593], [1.908, 4.356, 11.854], [9.245, 4.48, 7.995], [2.243, 1.184, 7.678], [7.773, 6.522, 7.362], [9.098, 6.584, 11.409], [5.548, 8.066, 13.285], [9.147, 3.828, 6.487], [1.614, 5.299, 5.228], [5.141, 3.127, 11.805], [8.038, 7.598, 5.026], [1.598, 0.23, 5.276], [6.657, 4.666, 8.622], [1.607, 3.85, 6.033], [4.051, 5.562, 8.545], [10.165, 6.702, 6.391], [6.602, 9.758, 5.505], [7.055, 1.018, 10.606], [1.216, 6.734, 5.952], [1.416, 1.93, 12.776], [1.49, 3.682, 17.398], [4.815, 9.816, 9.376], [2.69, 1.112, 6.108], [4.069, 7.904, 11.506], [2.906, 6.783, 11.671], [9.364, 9.601, 11.205], [3.973, 8.624, 10.075], [2.621, -0.087, 16.621], [8.066, 5.465, 8.543], [4.309, 2.975, 8.56], [8.304, 0.353, 11.353], [8.619, 6.443, 5.99], [5.19, 9.317, 7.876], [2.451, 5.576, 8.3], [8.099, 9.102, 5.655], [5.105, 3.76, 21.886], [3.636, 7.26, 23.274], [2.34, 2.013, 23.649], [3.515, 1.828, 19.454], [4.782, 9.01, 23.699], [6.648, 5.466, 20.117], [5.696, 0.935, 14.144], [7.635, 3.761, 21.696], [9.428, 3.581, 17.761], [6.222, 5.51, 22.177], [0.971, 2.013, 22.174], [0.944, 2.086, 19.813], [6.921, 4.676, 14.966], [8.624, 6.344, 15.779], [0.972, 9.012, 22.171], [6.678, 7.095, 15.904], [10.033, 2.01, 23.7], [6.148, 10.281, 15.781], [9.863, 8.039, 17.419], [2.341, 9.014, 23.646], [2.339, 5.516, 23.648], [3.635, 0.26, 23.276], [-0.14, 1.874, 17.968], [8.667, 2.867, 14.079], [5.083, 8.708, 18.509], [6.647, 8.837, 14.164], [0.28, 4.705, 15.388], [3.992, 4.153, 18.607], [5.46, 5.477, 18.498], [2.386, 7.262, 21.689], [1.522, 5.445, 20.051], [4.78, 5.509, 23.699], [4.093, 0.614, 16.3], [7.59, 5.513, 23.653], [6.391, 2.111, 20.02], [6.74, 2.65, 14.754], [-0.145, 3.762, 21.887], [6.502, 8.986, 20.08], [-0.144, 7.262, 21.886], [10.034, 9.012, 23.699], [8.886, 7.261, 23.279], [5.271, 8.599, 16.432], [7.145, 1.471, 16.276], [8.062, 3.782, 19.412], [6.72, 7.223, 18.016], [2.465, 0.088, 19.566], [3.634, 3.759, 23.277], [7.636, 0.261, 21.694], [1.123, 9.015, 20.013], [7.592, 2.013, 23.654], [7.637, 7.26, 21.695], [2.358, 3.606, 19.547], [1.587, 6.691, 17.764], [6.223, 2.012, 22.179], [5.971, 0.085, 18.094], [4.905, 2.985, 15.78], [3.84, 9.29, 19.98], [2.385, 0.262, 21.69], [5.107, 0.262, 21.887], [8.888, 0.26, 23.278], [-0.143, 0.261, 21.883], [0.971, 5.513, 22.173], [2.248, 7.333, 19.421], [4.782, 2.01, 23.704], [6.223, 9.011, 22.176], [7.314, 0.387, 19.631], [5.109, 7.26, 21.886], [8.885, 3.761, 23.28], [7.591, 9.014, 23.652], [8.79, 4.88, 14.384], [2.383, 3.762, 21.692], [10.033, 5.512, 23.701], [4.388, 4.886, 14.934], [5.257, 6.764, 14.245], [8.824, 1.696, 19.269], [10.248, 5.783, 17.396], [8.631, 9.572, 18.725], [0.428, 2.239, 15.745], [1.195, 3.552, 15.875], [4.188, 6.932, 19.066], [0.119, 0.748, 14.032], [5.277, 3.639, 13.298], [9.811, 0.086, 16.787], [5.138, 2.242, 17.932], [5.072, 4.262, 10.666], [9.123, 5.537, 19.291], [3.637, 1.583, 14.314], [2.461, 3.56, 15.017], [1.716, 0.81, 17.659], [6.688, 3.876, 18.021], [9.1, 9.316, 17.268], [5.208, 5.862, 16.576], [7.885, 9.107, 16.327], [8.183, 7.396, 19.636]]}, "run_times": ["melt and quench of 2 cells with the learned potential PET-MAD, 64 runs (166 atoms): 2,109 to 5,119 s each on 4 vCPUs (AMD EPYC, Intel Xeon).", "r²SCAN relaxation, 128 runs (166 atoms): 110 to 1,414 s each on 16 vCPUs (AMD EPYC, Intel Xeon).", "HSE06 single point, 4 runs (166 atoms): 738 to 1,141 s each on 16 vCPUs (Intel Xeon)."]}